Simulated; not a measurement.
{"formula": "Sr2FeO3I", "space_group": "P4/nmm", "property": "magnetocrystalline anisotropy and orbital moments", "method": {"name": "r²SCAN with spin–orbit coupling, in the projected form, by second variation", "program": "dft", "known_error": "On insulators with first-row d³ or high-spin d⁵ ions in our tests, it missed the measured anisotropy by up to 0.35 meV per magnetic atom. On eight of those in the DFT code, second variation missed by up to 0.13 meV, which was half of that crystal's measured value, and gave the wrong sign for one with a tiny anisotropy. r²SCAN has no unique form for spins that can tilt. On 60 random magnets with small cells, in the DFT code but with older PAW data and coarser k-meshes, the spin–orbit part in its multicollinear form, which we trust less, differed from the projected form's by a median of 21%, and had the other sign for 6. In the projected form, second variation came within 10% of self-consistent runs for 56 of the 58 of those that had both."}, "notes": ["In the calculated order, spins are opposed in all of the Fe–Fe pairs at 3.96 Å and in none at 5.60 Å. The real crystal's pattern can be another.", "The anisotropy is for 0 K, and includes the dipolar energy. We haven't tested the orbital moments against measurements.", "An element's sites are numbered as they come in the structure.", "The remaining notes are on the crystal's structure and ground state.", "In our tests on oxides, the gap in r²SCAN with a U missed measured ones by 0.5 eV on average, and was about as often too wide as too narrow.", "With spin–orbit coupling a gap in r²SCAN+U+rVV10 is usually too narrow, so it needn't be nearer the real one than the gap without.", "r²SCAN+U+rVV10 can choose the wrong magnetic order, or give one to a crystal that really has none."], "caution": "The crystal's structure or ground state is in some doubt; see the notes after the results.", "structure": {"origin_choice": 2, "cell": {"a": 3.956, "c": 16.45}, "sites": [["Sr", "2c", 0.25, 0.25, 0.0833], ["Sr", "2c", 0.25, 0.25, 0.2961], ["Fe", "2c", 0.25, 0.25, 0.8208], ["O", "2c", 0.25, 0.25, 0.9357], ["O", "4f", 0.75, 0.25, 0.1986], ["I", "2c", 0.25, 0.25, 0.5973]], "relaxed_in": "r²SCAN+U+rVV10 (U = 2.5 eV on Fe)", "starting_structure": "a calculated one from the Open Quantum Materials Database"}, "values": {"anisotropy_constant_MJ_per_m3": -0.16, "anisotropy_energy_meV_per_magnetic_atom": -0.12, "easy_plane_at_right_angles_to": "c", "direction_is_clear_of_the_known_error": false, "orbital_moments_μB": {"spins along c": {"Fe": 0.017, "O1": -0.001}, "spins along [110]": {"Fe": 0.018, "O1": 0.003}}}, "ground_state": {"method": "r²SCAN+U+rVV10", "program": "dft", "energy_above_hull_meV_per_atom": 0, "magnetic_order": "antiferromagnetic"}, "notes_on_the_results": {"notes": ["Spin–orbit coupling is added to the collinear state by second variation. In r²SCAN the spin moments within atomic spheres are Fe ±3.63, O1 ±0.21 μB. This calculation leaves out the U, so its moments and gap differ from the ground state's. Without spin–orbit coupling, and on a rough k-mesh, the gap is about 2.1 eV.", "The spins come out lying in the plane at right angles to c. Along c they cost 0.125 meV per magnetic atom more, so K = −0.155 MJ/m³. In our tests on insulators semilocal functionals have missed by as much as this K, so which direction is easiest is in some doubt. The order has less symmetry than the crystal, and these directions are for one of its domains.", "In meV per magnetic atom, the energy along [110] less that along c is made of −0.171 from spin–orbit coupling in second variation and +0.047 from the dipolar fields between the atoms (without a sample's shape). Half the change in each element's spin–orbit energy is Sr +0.003, Fe −0.167, O −0.007, I −0.003. That splits what two elements cause together equally between them, and would add up to the first part if second order were exact.", "Orbital moments are means over a site's atoms, projected on orthogonalised (Löwdin) atomic orbitals, in second variation, and positive where parallel to the atom's spin.", "The dipolar part is summed over the spin density of the run without spin–orbit coupling. It leaves out each atom's field on itself, taking an atom to be all the points that lie nearest to it. With touching spheres as the atoms, it would be +0.057 meV per magnetic atom, in place of +0.047.", "In its projected form, r²SCAN sees the spin density only along the direction that is being tested, so a tilt of the spins away from that direction has no exchange field.", "The finest k-mesh has 128 points, with a smearing of 0.05 eV. The directions are compared by their free energies at that smearing. The PAW data and the cutoff, of 594 eV, are the defaults of the DFT code.", "The remaining notes are on the crystal's structure and ground state.", "The ground state's band edges weren't searched for again with spin–orbit coupling, so its gap with that may be too wide."]}, "run_times": {"this_property": ["r²SCAN single point (28 atoms, 16 k-points, spin-polarised): 12 s on 8 vCPUs (Intel Xeon).", "NumPy and SciPy, dipolar sum over the spin density: 15 s on 8 vCPUs (Intel Xeon).", "r²SCAN single point with force-theorem magnetic anisotropy, continued from the converged state, 2 runs (28 atoms, 16 k-points, spin-polarised): 59 s and 2.5 min (128-point k-mesh for the non-self-consistent bands) on 8 vCPUs (Intel Xeon).", "Together these used 32 vCPU-minutes."]}}